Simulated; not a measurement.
{"formula": "Y3MgGa", "space_group": "Cmcm", "property": "plasma frequency and Fermi velocity", "method": {"name": "r²SCAN", "program": "The DFT code and BoltzTraP2 26.3.1", "known_error": "In our tests on 28 metals, its plasma frequencies missed the measured ones by 13% in the median and were mostly too high, most of all in the magnets Fe and FeSn, at 1.7 and 2.6 times the measured."}, "notes": ["BoltzTraP2 interpolated the bands from 826 irreducible k-points. The sums over the Fermi surface are at 300 K, without spin–orbit coupling, averaged over magnetic domains. The plasma frequency is Drude's, unscreened. All electrons are taken to have one mean free path λ, which isn't calculated. Correlations that make electrons heavier are left out.", "These are the figures of the magnetic order that is given, and can change much with that order."], "caution": "The crystal's structure or ground state is in some doubt; see the notes after the results.", "values": {"plasma_frequency_eV": 1.46, "rms_fermi_velocity_1e5_m_per_s": 1.95, "resistivity_times_mean_free_path_1e-16_ohm_m2": 49.3, "lowest_plasma_frequency_eV": 1.22, "highest_plasma_frequency_eV": 1.84, "resistivity_times_mean_free_path_along_best_axis_1e-16_ohm_m2": 34.2, "resistivity_times_mean_free_path_along_worst_axis_1e-16_ohm_m2": 64.6}, "structure": {"cell": {"a": 5.146, "b": 19.874, "c": 5.179}, "sites": [["Y", "4c", 0, 0.0631, 0.25], ["Y", "4c", 0, 0.2496, 0.25], ["Y", "4c", 0, 0.4354, 0.25], ["Mg", "4c", 0, 0.843, 0.25], ["Ga", "4c", 0, 0.6603, 0.25]], "relaxed_in": "r²SCAN", "starting_structure": "a calculated one from the Alexandria database"}, "ground_state": {"method": "r²SCAN", "program": "dft", "energy_above_hull_meV_per_atom": 64, "magnetic_order": "antiferromagnetic"}, "notes_on_the_results": {"notes": ["The plasma frequency is 1.84 eV along c, 1.23 along b and 1.22 along a, with a root mean square of 1.46. On their own k-mesh, these sums have 0.57 states per eV and atom at the Fermi level.", "The resistivity times λ is 34.2 × 10⁻¹⁶ Ω m² along c, 61.9 along b and 64.6 along a, with a harmonic mean of 49.3.", "The remaining notes are on the crystal's structure and ground state.", "Only some starts reach its moments, and DFT often gives such a metal moments that the real one lacks, so this one's may not be real."]}, "run_times": {"this_property": ["r²SCAN single point with band energies, 8 runs (20 atoms, 168 k-points, spin-polarised): from 54 s (bands at 48 k-points) to 2.4 min (bands at 303 k-points) on 16 vCPUs (AMD EPYC), summing to 15 min.", "BoltzTraP2, band interpolation and Boltzmann transport, 4 runs (20 atoms): from 4 s (18 bands, 48 irreducible k-points) to 6 s (20 bands, 826 irreducible k-points) on 4 vCPUs (Intel Xeon), summing to 18 s.", "Together these used 4.1 vCPU-hours."]}}